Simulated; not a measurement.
{"formula": "Th(HPO3)2", "space_group": "P-3m1", "property": "Bader charges", "method": {"name": "r²SCAN+rVV10, with Bader's analysis of the density", "program": "our DFT code", "known_error": "In our tests on over 100 crystals, our DFT code's and VASP's mean charges of an element differed by 0.01 e in the median, and by about 0.3 e at most, in perchlorates, where our DFT code's match a calculation with all the electrons."}, "notes": ["A Bader charge is not an oxidation state: in a salt it's usually smaller, and in an alloy it also counts how the atoms share the space.", "Our own script averages the atoms' charges, and gives any maximum of the density on a bond between two like atoms of a non-metal or metalloid to those atoms.", "The values leave out spin–orbit coupling.", "The remaining notes are on the crystal's structure and ground state.", "The gap in r²SCAN+rVV10 is typically 20 to 30% too narrow, by our tests."], "values": {"mean_charges_e": {"Th": 2.97, "H": -0.58, "P": 3.68, "O": -1.53}, "mean_basin_volumes_Å3": {"Th": 18.6, "H": 10.2, "P": 3.6, "O": 18.0}}, "structure": {"cell": {"a": 5.841, "c": 5.215}, "sites": [["Th", "1a", 0, 0, 0], ["H", "2d", "1/3", "2/3", 0.4023], ["P", "2d", "1/3", "2/3", 0.6706], ["O", "6i", 0.1893, 0.8107, 0.7572]], "relaxed_in": "r²SCAN+rVV10", "starting_structure": "a calculated one, made by putting other elements into a structure from the Materials Project or the Crystallography Open Database and relaxing it with the learned potential PET-OMat"}, "ground_state": {"method": "r²SCAN+rVV10", "program": "our DFT code", "energy_above_hull_meV_per_atom": 14, "magnetic_order": "none"}, "run_times": {"this_property": ["Our DFT code, r²SCAN+rVV10 single point with Bader charges (11 atoms, 336 k-points): 15 s on 4 vCPUs (Intel Xeon)."]}}